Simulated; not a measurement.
{"formula": "Ca2Ti2SnO8", "space_group": "C2/m", "property": "Seebeck coefficient against doping and temperature", "of": {"carriers": "holes"}, "method": {"name": "Boltzmann equation at a constant relaxation time, on HSE06's bands with spin–orbit coupling, as our own script fitted them to its levels and r²SCAN's", "program": "The DFT code and BoltzTraP2 26.3.1", "known_error": "In our only tests with gaps over 1 eV in r²SCAN, on three oxides and TiCoSb, whose gaps reach 2.2 eV, it fell short of all 14 measured coefficients, typically by a third."}, "notes": ["BoltzTraP2 interpolated the bands from 298 k-points that symmetry leaves distinct, and misses further points near the edges by about 1 meV.", "Each mass is that of one parabolic band with as many holes and the same conductivity or Seebeck coefficient.", "The values without an axis are for grains of all orientations side by side. In so low a symmetry the axes are the conductivity's principal ones, which are found anew at each doping and temperature.", "While one sign of carrier conducts, the coefficient depends on how the relaxation time changes with energy, and not on its length. The second set of values has scattering in proportion to the density of states, which in doped crystals missed measurements by more, nearly always falling short, and sometimes had the wrong sign.", "Doping only moves the Fermi level in the static crystal's bands, which is crude at 10²¹ per cm³. Phonon drag and polarons are left out, and whether the crystal can be so doped or so heated isn't calculated.", "The remaining notes are on the crystal's structure and ground state.", "In a wide-gap oxide of Ti, V, Nb, Ta, Mo or W, the gap in r²SCAN is typically 0 to 15% below the measured edge of absorption, by our tests."], "caution": "Some of these results are doubtful; see the notes after them.", "values": {"net_doping_per_cm3": [1e+18, 1e+19, 1e+20, 1e+21], "seebeck_coefficient_microvolt_per_K": {"300 K": [746, 548, 350, 162], "600 K": [829, 631, 433, 239], "900 K": [870, 672, 473, 276]}, "seebeck_coefficient_with_scattering_by_density_of_states_microvolt_per_K": {"300 K": [695, 496, 300, 116], "600 K": [782, 584, 386, 194], "900 K": [834, 636, 438, 243]}, "seebeck_coefficient_by_axis_microvolt_per_K": {"best conducting": {"300 K": [746, 548, 350, 155], "600 K": [810, 612, 413, 216], "900 K": [847, 649, 450, 252]}, "second": {"300 K": [740, 542, 345, 166], "600 K": [860, 662, 465, 276], "900 K": [903, 704, 506, 309]}, "third": {"300 K": [752, 554, 359, 192], "600 K": [856, 657, 459, 263], "900 K": [888, 690, 492, 294]}}, "conductivity_over_relaxation_time_1e18_per_ohm_m_s": {"300 K": [0.0078, 0.078, 0.77, 7.0], "600 K": [0.0056, 0.056, 0.56, 5.3], "900 K": [0.0045, 0.045, 0.44, 4.3]}, "conductivity_over_relaxation_time_by_axis_1e18_per_ohm_m_s": {"best conducting": {"300 K": [0.015, 0.15, 1.5, 14], "600 K": [0.01, 0.1, 1.0, 9.3], "900 K": [0.0072, 0.072, 0.72, 6.8]}, "second": {"300 K": [0.005, 0.05, 0.49, 4.2], "600 K": [0.0039, 0.039, 0.39, 3.8], "900 K": [0.0036, 0.036, 0.36, 3.6]}, "third": {"300 K": [0.0033, 0.033, 0.32, 2.9], "600 K": [0.0029, 0.029, 0.29, 2.8], "900 K": [0.0025, 0.025, 0.25, 2.4]}}, "fermi_level_below_the_valence_band_top_eV": {"300 K": [-0.17, -0.11, -0.04, 0.03], "600 K": [-0.39, -0.27, -0.15, -0.02], "900 K": [-0.63, -0.46, -0.28, -0.09]}, "conductivity_mass_in_electron_masses": {"300 K": [3.6, 3.6, 3.6, 4.0], "600 K": [5.0, 5.0, 5.0, 5.3], "900 K": [6.3, 6.3, 6.4, 6.6]}, "seebeck_mass_in_electron_masses": {"300 K": [7.1, 7.1, 7.0, 6.9], "600 K": [6.7, 6.7, 6.7, 6.7], "900 K": [6.1, 6.2, 6.1, 6.0]}, "highest_power_factor_over_relaxation_time_1e10_W_per_m_K2_s": {"300 K": 18, "600 K": 30, "900 K": 33}, "doping_at_that_power_factor_per_cm3": {"300 K": 9e+20, "600 K": 1e+21, "900 K": 1e+21}, "seebeck_coefficient_at_that_power_factor_microvolt_per_K": {"300 K": 168, "600 K": 239, "900 K": 276}, "gap_of_these_bands_eV": 4.68}, "structure": {"cell": {"a": 11.261, "b": 6.097, "c": 5.239, "beta": 111.3}, "sites": [["Ca", "4i", 0.2757, 0, 0.3326], ["Ti", "4g", 0, 0.269, 0], ["Sn", "2c", 0, 0, 0.5], ["O", "4i", 0.1008, 0, 0.9163], ["O", "4i", 0.3989, 0, 0.0527], ["O", "8j", 0.1064, 0.2267, 0.3835]], "relaxed_in": "r²SCAN", "starting_structure": "a calculated one from the Open Quantum Materials Database"}, "ground_state": {"method": "r²SCAN", "program": "dft", "energy_above_hull_meV_per_atom": 41, "magnetic_order": "none"}, "notes_on_the_results": {"notes": ["The bands are r²SCAN's, corrected by a fit to HSE06's own levels at 42 k-points. Near the edges the fit misses a point that is left out of it by about 7 meV, on average.", "The bands have a gap of 4.68 eV, against a gap of 3.45 eV in r²SCAN with spin–orbit coupling.", "Within 0.3 eV of their top, the valence bands have maxima at a point near k = (0.1, 0.49, 0.12) (4 valleys), at the zone-boundary point k = (1, 0, −0.5) (one valley, 0.08 eV lower), at the zone-boundary point k = (1, 0, −0.5) (one valley, 0.10 eV lower), at a point near k = (0.29, 0.38, −0.32) (2 valleys, 0.13 eV lower) and further off at other points. Here k is in the reciprocal axes of the conventional cell. Valleys with a barrier of under 15 meV between them count as one.", "The highest power factor is sought among the dopings of 10¹⁷ to 10²¹ per cm³ that give the coefficient the carriers' own sign, and leave the Fermi level within 0.5 eV of the gap. At 600 and 900 K it is still rising at one of those limits."]}, "run_times": {"this_property": ["r²SCAN+SOC single point with band energies, 6 runs (13 atoms, 60 k-points): from 5 s (bands at 7 k-points) to 44 s (bands at 96 k-points) on 16 vCPUs, summing to 2.4 min.", "Gaussian-process model of a hybrid's correction to the bands, 3 runs: 3 s each on 4 vCPUs (Intel Xeon), summing to 9 s.", "HSE06+SOC single point with band energies, 2 runs (13 atoms, 30 k-points, light settings): 49 s (bands at 18 k-points) and 1.7 min (bands at 12 k-points) on 16 vCPUs.", "BoltzTraP2, band interpolation and Boltzmann transport (13 atoms, 15 bands, 298 irreducible k-points): 6 s on 4 vCPUs (Intel Xeon).", "BoltzTraP2, band interpolation and search for valleys (13 atoms, 15 bands, 298 irreducible k-points): 2 s on 4 vCPUs (Intel Xeon).", "Together these used 80 vCPU-minutes."]}}